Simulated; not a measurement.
{"formula": "SrY2S4", "space_group": "Fd-3m", "property": "spin–orbit splittings at the band edges", "method": {"name": "r²SCAN with spin–orbit coupling", "program": "dft", "known_error": "In our tests on 11 semiconductors with no atom heavier than tellurium, r²SCAN's split-off energies were typically 5% under the measured ones (in Carrier and Wei, arXiv:cond-mat/0403409), while its gaps are usually too narrow, and its spin splittings have had only one test against measurement (Sakano et al., arXiv:1205.3005)."}, "notes": ["The bands, and so the gap, were made self-consistent with spin–orbit coupling, with no atom moved.", "The crystal has an inversion, which with time reversal keeps every level twofold, so no band's spins are split.", "The remaining notes are on the crystal's structure and ground state.", "The gap in r²SCAN+rVV10 is typically 20 to 30% too narrow, by our tests."], "caution": "The crystal's structure or ground state is in some doubt; see the notes after the results.", "values": {"r²SCAN_gap_without_the_coupling_eV": 2.89, "r²SCAN_gap_with_the_coupling_eV": 2.89, "valence_top_at": "X", "conduction_bottom_at": "Γ", "valence_spin_splitting_meV": 0, "valence_spin_splitting_coefficient_α_eV_Å": 0, "conduction_spin_splitting_meV": 0, "conduction_spin_splitting_coefficient_α_eV_Å": 0}, "measured": ["Measured on SrY2S4 (orthorhombic, Pnma): band gap 3.1 eV."], "structure": {"origin_choice": 2, "cell": {"a": 11.644}, "sites": [["Sr", "8a", 0.125, 0.125, 0.125], ["Y", "16d", 0.5, 0.5, 0.5], ["S", "32e", 0.2646, 0.2646, 0.2646]], "relaxed_in": "r²SCAN+rVV10", "starting_structure": "a calculated one from the Open Quantum Materials Database"}, "ground_state": {"method": "r²SCAN+rVV10", "program": "dft", "energy_above_hull_meV_per_atom": 107, "magnetic_order": "none"}, "notes_on_the_results": {"notes": ["Without the coupling, neither edge is a threefold level that lies clear of the other bands, so no split-off energy is given.", "The remaining notes are on the crystal's structure and ground state.", "The crystal lies 107 meV per atom above another structure of this formula, one from the Materials Project in space group Pnma."]}, "run_times": {"this_property": ["r²SCAN single point, 2 runs (14 atoms): 4 s (3×3×3 k-mesh) and 6 s (5×5×5 k-mesh) on 4 vCPUs (Intel Xeon).", "r²SCAN single point with band energies, 2 runs (14 atoms, 3×3×3 k-mesh): 6 s (bands at 10 k-points) and 17 s (bands at 22 k-points) on 4 vCPUs (Intel Xeon).", "r²SCAN+SOC single point with band energies (14 atoms, 3×3×3 k-mesh, with a search for the band edges over many further k-points): 16 s on 16 vCPUs (Intel Xeon).", "Together these used 6.5 vCPU-minutes."]}}